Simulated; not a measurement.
{"material": "Fm-3m NbN(100) on C2/m TaAs₂(20-1)", "family": "joints between two conductors", "design": {"substrate": "TaAs2", "film": "NbN", "fit": 1}, "method": "One abrupt interface between two stoichiometric slabs in vacuum, at 0 K, with the film strained to the substrate. Indices are on the axes of each space group's standard setting. Each crystal was relaxed beforehand in r²SCAN+rVV10 in VASP. The learned potential PET-MAD ranked its faces and endings, and with D3 chose the arrangement, and but for magnetic metals and some other magnets set the film's thinning and inner displacements and each slab's far face, which DFT holds as they are. r²SCAN+rVV10 in our DFT code (PAW, 480 eV, dipole correction) relaxed up to 6 Å on each side of the interface, and the same atoms of each slab alone, for up to three pairs of endings. The values are those of the pair with the highest work of separation less the cost of its two cuts, which is the potential's less what the bare slabs gain in DFT.", "check_against_measurements": {"summary": "The works were compared with published values for 30 pairs. The 6 pairs of solid elements, whose values rest on estimated surface energies, were 0.27 J/m² off (root mean square), but the 24 of a metal on a carbide, nitride or boride, mostly measured as liquid drops and then raised by 28% (the median by which the solid metals' calculated surface energies exceed their liquids' measured surface tensions), were 1.3 J/m² too high on average, and their differences hardly beat predicting none (1.15 against 1.26 J/m²). The work functions of 41 faces, nearly all of elements, were 0.31 eV off, and 0.11 eV too low on average. Works between other compounds, and the distance, are unchecked. About a fifth of the library was added after this comparison: most of its magnets, ordered alloys and semimetals, every crystal of over 24 atoms, and those with Pr, Nd or a noble gas.", "properties": {"work of separation": {"bar": "missed, with an error in a change of 1.18 J/m², against a bar of 0.45 and 1.44 for predicting no change", "least_change_taken_as_resolved": "1.45 J/m²"}, "contact potential": {"bar": "missed, with an error in a change of 0.41 eV, against a bar of 0.30 and 0.82 for predicting no change", "least_change_taken_as_resolved": "0.45 eV"}}}, "warnings": ["Nothing tests how far the two crystals would react in time, or whether this interface could be grown. Other faces, endings or oxygen contents can give very different values."], "caution": "Some of these results are doubtful; see the notes after them.", "substrate": {"formula": "TaAs2", "space_group": "C2/m", "lattice_lengths_A": [9.348, 3.406, 7.78], "face": "(20-1)", "cells_in_the_ending": 1, "outer_planes_before_relaxing": "As₂, Ta at 0.8 Å, Ta at 1.9 Å, As₂ at 2.6 Å", "on_the_relaxed_bare_face": "each element's outermost atom lies at a depth of 0.0 Å for As and 0.9 Å for Ta", "bare_work_function_eV": 5.16}, "film": {"formula": "NbN", "space_group": "Fm-3m", "lattice_lengths_A": [4.404, 4.404, 4.404], "face": "(100)", "cells_in_the_ending": 1, "outer_planes_before_relaxing": "NbN, NbN at 2.2 Å", "on_the_relaxed_bare_face": "each element's outermost atom lies at a depth of 0.0 Å for N and 0.4 Å for Nb", "note": "The lattice lengths are the unstrained crystal's, and the bare levels the strained film's.", "bare_work_function_eV": 3.21}, "fit": "10 cells of NbN(100) on 4 of TaAs₂(20-1), with [01-3] along [010], in 92.7 Å² and 192 atoms; the film is strained by −2.2% and −2.3% in the plane and +1.1% along its normal", "values": {"work_of_separation_J_per_m2": 1.69, "shortest_distance_across_A": 2.55, "contact_potential_eV": -1.95}, "standard_errors": {}, "definitions": {"work_of_separation_J_per_m2": "The energy to part the interface into two relaxed slabs, with the film still strained.", "shortest_distance_across_A": "The shortest distance between an atom of the substrate and one of the film.", "contact_potential_eV": "The film's work function less the substrate's, on the bare faces that join."}, "search": ["the learned potential PET-MAD, with D3's dispersion, relaxed 32 placings, and has a work of separation of 1.77 J/m² for this one", "TaAs₂ ends, before relaxing and in one cell of its face, in As₂, Ta at 0.8 Å, Ta at 1.9 Å, As₂ at 2.6 Å", "NbN ends, before relaxing and in one cell of its face, in NbN, NbN at 2.2 Å"], "other_endings": [], "bonding": "shortest distance across 2.55 Å (Nb–As, the film's atom first); contacts within 1.17 times their covalent radii and 0.7 Å of both atoms' shortest: Nb–As 15.1 per nm² at 2.55–3.23 Å, Nb–Ta 3.2 per nm² at 2.90–3.62 Å", "structure": {"cell_A": [[-6.812, 0.0, 0.0], [0.0, -13.603, 0.0], [0.0, 0.0, 40.32]], "symbols": "As As Ta Ta As As As As Ta Ta As As As As Ta Ta As As As As Ta Ta As As As As Ta Ta As As As As Ta Ta As As As As Ta Ta As As As As Ta Ta As As As As Ta Ta As As As As Ta Ta As As As As Ta Ta As As As As Ta Ta As As Nb N Nb N Nb N Nb N Nb N Nb N Nb N Nb N Nb N Nb N Nb N Nb N Nb N Nb N Nb N Nb N Nb N Nb N Nb N Nb N Nb N Nb N Nb N Nb N Nb N Nb N Nb N Nb N Nb N Nb N Nb N Nb N Nb N Nb N Nb N Nb N Nb N Nb N Nb N Nb N Nb N Nb N Nb N Nb N Nb N Nb N Nb N Nb N Nb N Nb N Nb N Nb N Nb N Nb N Nb N Nb N Nb N Nb N Nb N Nb N", "substrate_atoms": 72, "positions_from_the_learned_potential_A": [[-5.11, -0.66, 7.23], [-5.11, -4.42, 7.44], [-3.41, -2.54, 8.12], [-5.11, -6.53, 9.15], [-3.41, -4.59, 9.75], [-5.11, -1.69, 10.01], [-5.11, -6.8, 11.88], [-3.41, -3.91, 12.1], [-5.11, -1.96, 12.7], [-3.41, -5.96, 13.8], [-5.11, -4.01, 14.4], [-3.4, -1.12, 14.62], [-3.42, -6.24, 16.5], [-5.13, -3.32, 16.74], [-3.4, -1.41, 17.3], [-5.22, -5.38, 18.41], [-3.47, -3.52, 19.09], [-5.06, -0.37, 19.25], [-1.7, -0.66, 7.23], [-1.7, -4.42, 7.44], [-0.0, -2.54, 8.12], [-1.7, -6.53, 9.15], [-0.0, -4.59, 9.75], [-1.7, -1.69, 10.01], [-1.7, -6.8, 11.88], [-0.0, -3.91, 12.1], [-1.7, -1.96, 12.7], [-0.0, -5.96, 13.8], [-1.7, -4.01, 14.4], [-6.8, -1.12, 14.62], [-0.01, -6.25, 16.48], [-1.69, -3.32, 16.71], [-6.79, -1.39, 17.32], [-1.67, -5.35, 18.4], [-0.04, -3.32, 19.31], [-1.7, -0.57, 19.25], [-3.41, -7.47, 7.23], [-3.4, -11.23, 7.44], [-1.71, -9.34, 8.12], [-3.41, -13.33, 9.15], [-1.71, -11.39, 9.75], [-3.41, -8.49, 10.01], [-3.41, -13.6, 11.88], [-1.7, -10.71, 12.1], [-3.41, -8.76, 12.7], [-1.7, -12.76, 13.8], [-3.41, -10.81, 14.4], [-1.71, -7.91, 14.63], [-1.68, -13.04, 16.47], [-3.42, -10.14, 16.73], [-1.76, -8.2, 17.35], [-3.33, -12.2, 18.35], [-1.67, -10.35, 19.11], [-3.43, -7.17, 19.28], [-6.81, -7.47, 7.23], [-6.81, -11.23, 7.44], [-5.11, -9.34, 8.12], [-0.0, -13.33, 9.15], [-5.11, -11.39, 9.75], [-6.81, -8.49, 10.01], [-0.0, -13.6, 11.88], [-5.11, -10.71, 12.1], [-6.81, -8.76, 12.7], [-5.11, -12.76, 13.8], [-0.0, -10.81, 14.4], [-5.11, -7.92, 14.62], [-5.09, -13.04, 16.47], [-6.8, -10.12, 16.73], [-5.09, -8.2, 17.33], [-6.79, -12.19, 18.36], [-5.08, -10.26, 19.11], [-0.05, -7.43, 19.17], [-1.42, -13.51, 32.79], [-6.19, -12.83, 33.09], [-6.19, -12.82, 30.86], [-1.42, -13.51, 30.64], [-1.43, -13.51, 28.47], [-6.19, -12.83, 28.47], [-6.22, -12.93, 26.23], [-1.51, -13.4, 26.33], [-1.42, -13.57, 24.1], [-6.2, -12.8, 23.98], [-6.09, -12.82, 21.79], [-1.4, -13.48, 21.99], [-2.78, -2.63, 32.79], [-0.74, -1.95, 33.09], [-0.74, -1.94, 30.86], [-2.78, -2.62, 30.64], [-2.79, -2.63, 28.47], [-0.74, -1.95, 28.47], [-0.76, -1.83, 26.1], [-2.74, -2.72, 26.32], [-2.81, -2.57, 24.05], [-0.73, -2.0, 23.82], [-0.76, -1.96, 21.6], [-2.81, -2.62, 21.87], [-5.51, -1.27, 32.79], [-3.46, -0.59, 33.09], [-3.46, -0.58, 30.86], [-5.51, -1.26, 30.64], [-5.51, -1.27, 28.47], [-3.47, -0.59, 28.47], [-3.44, -0.65, 26.1], [-5.48, -1.33, 26.35], [-5.51, -1.28, 24.1], [-3.49, -0.53, 23.8], [-3.49, -0.55, 21.47], [-5.51, -1.34, 21.96], [-1.42, -6.71, 32.79], [-6.19, -6.03, 33.09], [-6.19, -6.02, 30.86], [-1.42, -6.71, 30.64], [-1.43, -6.71, 28.47], [-6.19, -6.03, 28.47], [-6.13, -5.89, 26.24], [-1.24, -6.82, 26.29], [-1.43, -6.58, 24.05], [-6.16, -6.08, 24.03], [-6.22, -5.96, 21.19], [-1.4, -6.57, 21.91], [-4.15, -5.35, 32.79], [-2.1, -4.67, 33.09], [-2.1, -4.66, 30.86], [-4.14, -5.34, 30.64], [-4.15, -5.35, 28.47], [-2.11, -4.67, 28.47], [-2.0, -4.78, 26.23], [-4.07, -5.29, 26.32], [-4.15, -5.29, 24.08], [-2.13, -4.59, 24.02], [-2.06, -4.57, 21.17], [-4.14, -5.28, 21.89], [-0.06, -3.99, 32.79], [-4.83, -3.31, 33.09], [-4.83, -3.3, 30.86], [-0.06, -3.98, 30.64], [-0.06, -3.99, 28.47], [-4.83, -3.31, 28.47], [-4.82, -3.32, 26.11], [-0.08, -3.84, 26.36], [-0.04, -4.05, 24.12], [-4.84, -3.29, 23.88], [-4.85, -3.38, 21.3], [-0.07, -4.08, 21.98], [-2.78, -9.43, 32.79], [-0.74, -8.75, 33.09], [-0.74, -8.74, 30.86], [-2.78, -9.43, 30.64], [-2.79, -9.43, 28.47], [-0.74, -8.75, 28.47], [-0.67, -8.87, 26.35], [-2.79, -9.34, 26.13], [-2.78, -9.42, 23.84], [-0.76, -8.68, 24.07], [-0.7, -8.7, 21.88], [-2.79, -9.31, 21.67], [-5.51, -8.07, 32.79], [-3.46, -7.39, 33.09], [-3.46, -7.38, 30.86], [-5.51, -8.07, 30.64], [-5.51, -8.07, 28.47], [-3.47, -7.39, 28.47], [-3.35, -7.29, 26.3], [-5.44, -8.0, 26.22], [-5.47, -8.1, 23.92], [-3.46, -7.37, 24.12], [-3.45, -7.34, 21.92], [-5.5, -7.94, 21.8], [-4.15, -12.15, 32.79], [-2.1, -11.47, 33.09], [-2.1, -11.46, 30.86], [-4.14, -12.15, 30.64], [-4.15, -12.15, 28.47], [-2.11, -11.47, 28.47], [-2.13, -11.35, 26.35], [-4.15, -12.19, 26.13], [-4.15, -12.1, 23.78], [-2.06, -11.47, 24.02], [-2.08, -11.3, 21.7], [-4.08, -12.08, 21.6], [-0.06, -10.79, 32.79], [-4.83, -10.11, 33.09], [-4.83, -10.1, 30.86], [-0.06, -10.79, 30.64], [-0.06, -10.79, 28.47], [-4.83, -10.11, 28.47], [-4.81, -10.11, 26.36], [-0.01, -10.9, 26.15], [-0.01, -10.71, 23.86], [-4.78, -10.11, 24.13], [-4.82, -10.07, 21.81], [-0.02, -10.77, 21.72]], "relaxed_positions_A": [[-5.11, -0.66, 7.23], [-5.11, -4.42, 7.44], [-3.41, -2.54, 8.12], [-5.11, -6.53, 9.15], [-3.41, -4.59, 9.75], [-5.11, -1.69, 10.01], [-5.11, -6.8, 11.88], [-3.41, -3.91, 12.1], [-5.11, -1.96, 12.7], [-3.41, -5.96, 13.8], [-5.11, -4.01, 14.4], [-3.4, -1.11, 14.62], [-3.42, -6.25, 16.51], [-5.12, -3.33, 16.75], [-3.39, -1.4, 17.33], [-5.18, -5.39, 18.42], [-3.52, -3.52, 19.14], [-5.06, -0.41, 19.28], [-1.7, -0.66, 7.23], [-1.7, -4.42, 7.44], [-0.0, -2.54, 8.12], [-1.7, -6.53, 9.15], [-0.0, -4.59, 9.75], [-1.7, -1.69, 10.01], [-1.7, -6.8, 11.88], [0.0, -3.91, 12.1], [-1.7, -1.96, 12.7], [0.0, -5.96, 13.8], [-1.7, -4.01, 14.4], [-6.81, -1.11, 14.61], [-0.01, -6.26, 16.5], [-1.69, -3.32, 16.73], [-6.79, -1.38, 17.31], [-1.71, -5.35, 18.42], [-0.04, -3.34, 19.2], [-1.67, -0.6, 19.24], [-3.41, -7.47, 7.23], [-3.4, -11.23, 7.44], [-1.71, -9.34, 8.12], [-3.41, -13.33, 9.15], [-1.71, -11.39, 9.75], [-3.41, -8.49, 10.01], [-3.41, -13.6, 11.88], [-1.7, -10.71, 12.1], [-3.41, -8.76, 12.7], [-1.7, -12.76, 13.8], [-3.41, -10.81, 14.4], [-1.71, -7.9, 14.64], [-1.69, -13.04, 16.49], [-3.4, -10.15, 16.74], [-1.75, -8.2, 17.39], [-3.37, -12.2, 18.39], [-1.67, -10.39, 19.14], [-3.42, -7.23, 19.29], [-6.81, -7.47, 7.23], [-6.81, -11.23, 7.44], [-5.11, -9.34, 8.12], [-0.0, -13.33, 9.15], [-5.11, -11.39, 9.75], [-6.81, -8.49, 10.01], [0.0, -13.6, 11.88], [-5.11, -10.71, 12.1], [-6.81, -8.76, 12.7], [-5.11, -12.76, 13.8], [0.0, -10.81, 14.4], [-5.11, -7.91, 14.63], [-5.08, -13.03, 16.49], [-6.81, -10.13, 16.74], [-5.09, -8.2, 17.35], [-6.79, -12.22, 18.38], [-5.1, -10.29, 19.11], [-0.02, -7.34, 19.21], [-1.47, -13.63, 32.88], [-6.24, -12.95, 33.18], [-6.24, -12.94, 30.95], [-1.47, -13.63, 30.74], [-1.47, -13.63, 28.56], [-6.24, -12.95, 28.56], [-6.15, -12.89, 26.44], [-1.41, -13.61, 26.36], [-1.46, -13.72, 24.12], [-6.25, -12.95, 24.1], [-6.12, -12.96, 21.87], [-1.47, -13.61, 22.04], [-2.83, -2.75, 32.88], [-0.79, -2.07, 33.18], [-0.79, -2.06, 30.95], [-2.83, -2.74, 30.74], [-2.84, -2.75, 28.56], [-0.79, -2.07, 28.56], [-0.81, -2.06, 26.08], [-2.86, -2.72, 26.36], [-2.83, -2.75, 24.07], [-0.81, -2.13, 23.82], [-0.8, -2.04, 21.46], [-2.79, -2.76, 21.92], [-5.56, -1.39, 32.88], [-3.51, -0.71, 33.18], [-3.51, -0.7, 30.95], [-5.56, -1.38, 30.74], [-5.56, -1.39, 28.56], [-3.52, -0.71, 28.56], [-3.51, -0.7, 26.41], [-5.59, -1.41, 26.42], [-5.62, -1.44, 24.15], [-3.55, -0.71, 24.0], [-3.61, -0.61, 21.74], [-5.61, -1.48, 22.0], [-1.47, -6.83, 32.88], [-6.24, -6.15, 33.18], [-6.24, -6.14, 30.95], [-1.47, -6.82, 30.74], [-1.47, -6.83, 28.56], [-6.24, -6.15, 28.56], [-6.2, -6.16, 26.06], [-1.41, -6.75, 26.34], [-1.39, -6.81, 24.09], [-6.23, -6.08, 23.8], [-6.27, -6.13, 21.38], [-1.47, -6.69, 21.96], [-4.19, -5.47, 32.88], [-2.15, -4.79, 33.18], [-2.15, -4.78, 30.95], [-4.19, -5.46, 30.74], [-4.2, -5.47, 28.56], [-2.16, -4.79, 28.56], [-2.16, -4.72, 26.42], [-4.22, -5.44, 26.39], [-4.24, -5.41, 24.12], [-2.16, -4.79, 24.16], [-2.15, -4.74, 21.22], [-4.16, -5.42, 21.93], [-0.11, -4.11, 32.88], [-4.88, -3.43, 33.18], [-4.88, -3.42, 30.95], [-0.11, -4.1, 30.74], [-0.11, -4.11, 28.56], [-4.88, -3.43, 28.56], [-4.89, -3.42, 26.05], [-0.08, -4.11, 26.4], [-0.1, -4.1, 24.1], [-4.87, -3.41, 23.8], [-4.91, -3.5, 21.37], [-0.17, -4.16, 21.91], [-2.83, -9.55, 32.88], [-0.79, -8.87, 33.18], [-0.79, -8.86, 30.95], [-2.83, -9.55, 30.74], [-2.84, -9.55, 28.56], [-0.79, -8.87, 28.56], [-0.86, -8.83, 26.45], [-2.88, -9.56, 26.19], [-2.82, -9.57, 23.88], [-0.76, -8.88, 24.16], [-0.79, -8.83, 21.96], [-2.9, -9.46, 21.65], [-5.56, -8.19, 32.88], [-3.51, -7.51, 33.18], [-3.51, -7.5, 30.95], [-5.56, -8.18, 30.74], [-5.56, -8.19, 28.56], [-3.52, -7.51, 28.56], [-3.45, -7.5, 26.41], [-5.55, -8.21, 26.37], [-5.55, -8.07, 24.12], [-3.46, -7.48, 24.17], [-3.49, -7.54, 21.92], [-5.55, -8.13, 21.94], [-4.19, -12.27, 32.88], [-2.15, -11.59, 33.18], [-2.15, -11.58, 30.95], [-4.19, -12.27, 30.74], [-4.2, -12.27, 28.56], [-2.16, -11.59, 28.56], [-2.14, -11.55, 26.43], [-4.12, -12.28, 26.11], [-4.2, -12.26, 23.8], [-2.13, -11.63, 24.09], [-2.1, -11.35, 21.77], [-4.09, -12.18, 21.55], [-0.11, -10.91, 32.88], [-4.88, -10.23, 33.18], [-4.88, -10.22, 30.95], [-0.11, -10.91, 30.74], [-0.11, -10.91, 28.56], [-4.88, -10.23, 28.56], [-4.89, -10.32, 26.42], [-0.13, -10.88, 26.22], [-0.08, -10.89, 23.91], [-4.86, -10.18, 24.13], [-4.91, -10.28, 21.8], [-0.08, -10.92, 21.73]], "largest_force_eV_per_A": 0.08}, "notes_on_the_results": {"warnings": ["TaAs₂ has few states at its Fermi level, which its faces, strain or doping can therefore move, and it's calculated without spin–orbit coupling."]}, "run_times": ["structure search with the learned potential PET-MAD and D3 (192 atoms): 263 s on 16 vCPUs (AMD EPYC).", "r²SCAN+rVV10 relaxation of a slab in our DFT code, 4 runs (72 to 192 atoms): 152 to 2,920 s each on 16 vCPUs (AMD EPYC, Intel Xeon).", "r²SCAN+rVV10 single point of a slab in our DFT code (192 atoms): 1,066 s on 60 vCPUs (AMD EPYC).", "r²SCAN+rVV10 single point of a slab in our DFT code, 2 runs (72 to 120 atoms): 122 to 225 s each on 16 vCPUs (AMD EPYC)."]}